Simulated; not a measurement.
{"subject": "Segregation of Mo to the coincidence interface of Rh(111) with bcc Ta(110)", "series": ["Guests at the coincidence interface of Rh(111) with bcc Ta(110), in which the guest changes", "Mo at the interfaces of Rh (fcc), in which the other material or the faces that meet changes"], "method": "Plane-wave PAW r²SCAN, at a cutoff of 450 eV, with no spin–orbit coupling, zero-point energy or entropy. The periodic cell has 124 sites and one guest for every 0.75 nm² of the interface, 8.1 Å from its images. Its size is fixed, and its second interface, whose atoms are held, is 15.5 Å away across the Rh. The learned potential PET-MAD proposed forms at the interface from 27 starts. r²SCAN relaxed 7 of those forms, mostly the likeliest to be lowest. The perfect crystal, in a cell of 108 sites, was searched likewise. The starts had the guest both on sites and in holes, and an atom that it replaces goes to the perfect crystal. A guest beside a vacancy wasn't tried, and a large one may lie lower there. Nor was it tried on the sites of the Ta or inside that, where it may lie lower. Relaxations ran to 0.015 eV/Å, looser than the program's default, on 5 k-points with a Gaussian smearing of 0.25 eV. Each energy is a single point on 32 k-points, at a smearing of 0.15 eV, with a search for lower electronic states, extrapolated to no smearing. In those the program solves a few k-points and interpolates to the rest, which isn't its default, and the search's trials take a coarser mesh. The other cells' meshes are about as dense. The other methods are such single points on r²SCAN's lowest structures, scaled to their own volume of Rh: PBEsol (360 eV, lengths × 0.9943) and RPBE (360 eV, lengths × 1.0142). Neighbours are an element's atoms up to 1.25 times as far as its nearest. A segregation energy is a form's energy less that of the guest's lowest form in the perfect crystal, so a negative one means that the interface binds it. Whether the guest would dissolve or precipitate isn't tested.", "known_errors": "In our tests on 6 cases at interfaces, twice the area moved the lowest segregation energy by 0.04 eV on average (8% of the mean size, and at most 0.11 eV), and the change in the work of separation by 0.07 eV on average (8% of the mean size, and at most 0.18 eV). Harder searches on other potentials found a form over 0.05 eV lower, in the bulk or at the interface, in none of 20 random cases, and on the faces in 4 of 20. None of those tests had a compound wire or SiO2. ", "lab_check": "Too few measurements could be compared to pass or fail our segregation energies at interfaces. Against the only one, a loosely measured enthalpy at Al's interface with Al₂O₃, r²SCAN bound the guest too weakly, by 57% of the measured size.", "clean_interface": {"method": "r²SCAN", "surface_cells_of_wire_and_partner": [6, 5], "angle_between_their_shortest_lattice_vectors_deg": 19.5, "wire_strain_percent": 0, "partner_principal_strains_percent": [-0.4, -2.4], "wire_thickness_A": 15.5, "partner_thickness_A": 9.3, "wire_atoms_in_a_full_layer": 12, "wire_atoms_added_at_the_interface": 0, "wires_outer_layers": [{"atoms": 12, "spacing_from_the_partners_first_layer_A": 2.26}], "pairs_across_the_interface": {"Rh-Ta": {"shortest_A": 2.46, "within_3.74_A": {"pairs_per_nm2": 56.0, "mean_A": 2.99}}}, "work_of_separation_J_m2": 5.4, "work_of_parting_one_layer_within_the_wire_J_m2": 3.47, "found_by": "learned potentials' searches over translations and the number of the wire's atoms, with the lowest forms relaxed in r²SCAN. The orientation and termination were chosen, and the interface was kept sharp."}, "in_the_perfect_crystal": [{"form": "in place of Rh", "r²SCAN": {"site_without_the_guest": {"neighbours": "12 Rh at a mean 2.69 Å", "Voronoi_volume_A3": 13.7}, "guest_to_neighbours_A": {"Rh": [2.67, 2.67, 2.67, 2.67, 2.67, 2.67, 2.67, 2.67, 2.67, 2.67, 2.67, 2.67]}, "guest_Voronoi_volume_A3": 13.5, "largest_move_of_the_host_A": 0.03, "guest_Bader_charge_e": 1.08}}], "at_the_interface": [{"form": "in place of Rh, 3.4 Å from the plane", "such_places_per_nm2": 2.67, "r²SCAN": {"site_without_the_guest": {"neighbours": "12 Rh at a mean 2.69 Å", "Voronoi_volume_A3": 13.8}, "guest_to_neighbours_A": {"Rh": [2.61, 2.62, 2.64, 2.65, 2.65, 2.66, 2.66, 2.67, 2.68, 2.71, 2.76, 2.81]}, "guest_Voronoi_volume_A3": 13.6, "largest_move_of_the_host_A": 0.04, "guest_Bader_charge_e": 1.07, "segregation_energy_eV": 0.11}}, {"form": "in place of Rh, 3.4 Å from the plane", "such_places_per_nm2": 2.67, "r²SCAN": {"site_without_the_guest": {"neighbours": "12 Rh at a mean 2.70 Å", "Voronoi_volume_A3": 13.9}, "guest_to_neighbours_A": {"Rh": [2.62, 2.63, 2.64, 2.65, 2.65, 2.67, 2.67, 2.68, 2.69, 2.75, 2.77, 2.78]}, "guest_Voronoi_volume_A3": 13.7, "largest_move_of_the_host_A": 0.04, "guest_Bader_charge_e": 1.07, "segregation_energy_eV": 0.12}}, {"form": "in place of Rh, 3.4 Å from the plane (the tightest site)", "such_places_per_nm2": 2.67, "r²SCAN": {"site_without_the_guest": {"neighbours": "12 Rh at a mean 2.69 Å", "Voronoi_volume_A3": 13.8}, "guest_to_neighbours_A": {"Rh": [2.64, 2.64, 2.65, 2.65, 2.66, 2.66, 2.66, 2.67, 2.69, 2.7, 2.71, 2.8]}, "guest_Voronoi_volume_A3": 13.6, "largest_move_of_the_host_A": 0.04, "guest_Bader_charge_e": 1.06, "segregation_energy_eV": 0.14}}, {"form": "in place of Rh, 3.4 Å from the plane", "such_places_per_nm2": 2.67, "r²SCAN": {"site_without_the_guest": {"neighbours": "12 Rh at a mean 2.70 Å", "Voronoi_volume_A3": 14.0}, "guest_to_neighbours_A": {"Rh": [2.62, 2.63, 2.65, 2.67, 2.67, 2.67, 2.67, 2.69, 2.71, 2.72, 2.73, 2.8]}, "guest_Voronoi_volume_A3": 13.7, "largest_move_of_the_host_A": 0.05, "guest_Bader_charge_e": 1.06, "segregation_energy_eV": 0.15}}, {"form": "in place of Rh, 3.4 Å from the plane", "such_places_per_nm2": 2.67, "r²SCAN": {"site_without_the_guest": {"neighbours": "12 Rh at a mean 2.70 Å", "Voronoi_volume_A3": 13.9}, "guest_to_neighbours_A": {"Rh": [2.63, 2.64, 2.65, 2.65, 2.65, 2.65, 2.66, 2.68, 2.71, 2.74, 2.75, 2.75]}, "guest_Voronoi_volume_A3": 13.6, "largest_move_of_the_host_A": 0.04, "guest_Bader_charge_e": 1.07, "segregation_energy_eV": 0.16}}, {"form": "in place of Rh, 3.4 Å from the plane", "such_places_per_nm2": 2.67, "r²SCAN": {"site_without_the_guest": {"neighbours": "12 Rh at a mean 2.69 Å", "Voronoi_volume_A3": 13.8}, "guest_to_neighbours_A": {"Rh": [2.64, 2.64, 2.64, 2.64, 2.66, 2.66, 2.67, 2.68, 2.7, 2.72, 2.72, 2.74]}, "guest_Voronoi_volume_A3": 13.5, "largest_move_of_the_host_A": 0.04, "guest_Bader_charge_e": 1.07, "segregation_energy_eV": 0.16}}, {"form": "in place of Rh, 1.1 Å from the plane (the roomiest site)", "such_places_per_nm2": 2.67, "r²SCAN": {"site_without_the_guest": {"neighbours": "1 Ta at a mean 2.47 Å and 9 Rh at a mean 2.72 Å", "Voronoi_volume_A3": 14.6}, "guest_to_neighbours_A": {"Rh": [2.58, 2.62, 2.62, 2.63, 2.65, 2.66, 2.7, 2.71, 2.75], "Ta": [2.66, 3.27, 3.3]}, "guest_Voronoi_volume_A3": 14.4, "largest_move_of_the_host_A": 0.06, "guest_Bader_charge_e": 0.77, "segregation_energy_eV": 0.94}}], "lowest_form": {"segregation_energy_eV": {"r²SCAN": 0.11, "PBEsol": 0.08, "RPBE": 0.09}, "agreement": "The methods agree on the sign. In r²SCAN, PBEsol and RPBE the guest prefers the bulk. They span 0.03 eV, or 27% of the largest."}, "cohesion": {"method": "The cell is parted between its two materials by 13 Å of vacuum, with a dipole correction, and relaxed. The change in the work of separation is the guest's energy on the faces less that in its lowest form at the interface (Rice and Wang's measure), so a positive one strengthens it and a negative one embrittles it. This is ideal brittle parting, with no plasticity, and it matters only as far as the guest gathers there. r²SCAN relaxed 2 of the potential's forms on the faces. The two materials stay joined at the cell's second interface.", "lab_check": "This sort missed its lab check, of the sign of a guest's effect on adhesion. With the guest in the lowest form that counted on either face, r²SCAN (in some cases r²SCAN+rVV10) had the right sign in 12 of 13 cases where it lowers a measured adhesion, and in 6 of 11 where it raises one (3 of 11 before we found values on oxides' faces unsound, and stopped counting them). With the guest kept on the wire's face those were 9 of 13 and 9 of 11. Most of the measurements are loose, and a bare face can be far more reactive than a real one.", "doubts": ["Some of these results are doubtful; see the notes after them."], "with_the_guest_on_the_face_of_the_wire": {"form": "in place of Rh, 2.1 Å beneath the outermost plane of the face of Rh", "r²SCAN": {"site_without_the_guest": {"neighbours": "12 Rh at a mean 2.68 Å", "Voronoi_volume_A3": 13.5}, "guest_to_neighbours_A": {"Rh": [2.59, 2.59, 2.59, 2.65, 2.65, 2.66, 2.66, 2.67, 2.67, 2.73, 2.73, 2.73]}, "guest_Voronoi_volume_A3": 13.3, "largest_move_of_the_host_A": 0.05, "guest_Bader_charge_e": 1.14, "change_in_work_function_eV": -0.05, "segregation_energy_eV": -0.38}, "change_in_work_of_separation_eV_per_guest": {"r²SCAN": -0.49, "PBEsol": -0.44, "RPBE": -0.45}}, "with_the_guest_on_the_face_of_the_other_material": {"form": "added, 1.7 Å beyond the outermost plane of the face of Ta", "r²SCAN": {"guest_to_neighbours_A": {"Ta": [2.47, 2.47, 2.79, 2.79]}, "largest_move_of_the_host_A": 0.11, "guest_Bader_charge_e": -0.52, "change_in_work_function_eV": -0.54}}, "notes_on_the_results": {"doubts": ["In r²SCAN, on the faces, the cell without the guest is magnetic, which may be an artefact.", "The clean Rh parts more easily within itself, so this isn't where the joint would break, and its own atoms may also gain by staying on the other face."]}}, "structure": {"about": "The lowest form at the interface, relaxed in r²SCAN, in Å, from the guest outwards. The interface is normal to z.", "cell": [[-4.031, 6.982, 0.0], [-6.718, -6.982, 0.0], [-1.686, 0.512, 24.852]], "atoms": "Mo 0.00 0.00 0.00; Rh 1.30 -2.27 0.06; Rh -0.02 -1.51 -2.14; Rh 1.31 0.80 -2.14; Rh -1.38 -2.26 0.03; Rh 2.65 0.05 0.03; Rh -1.35 0.80 -2.15; Rh -1.31 2.32 0.01; Rh 0.04 1.52 2.20; Rh -2.68 0.05 0.03; Rh 1.32 2.37 0.02; Rh -1.37 -0.71 2.29; Rh 1.41 -0.78 2.30; Rh 2.66 -1.53 -2.16; Rh -2.71 -1.52 -2.16; Rh -0.02 3.14 -2.16; Rh -0.11 -3.04 2.33; Rh -2.68 1.67 2.24; Rh 2.68 1.66 2.24; Ta 0.22 -0.58 4.52; Rh -0.01 -4.60 0.02; Rh 1.32 -0.75 -4.35; Rh 1.33 -3.85 -2.16; Rh -1.36 -3.85 -2.16; Rh -1.36 -0.75 -4.35; Rh 4.01 0.80 -2.17; Rh -0.02 1.58 -4.35; Rh -4.05 -2.28 0.05; Rh 4.03 2.32 0.01; Rh 2.68 3.13 -2.16; Rh -3.97 -0.77 2.31; Rh -4.04 0.82 -2.16; Rh 4.01 -0.70 2.30; Rh -1.40 3.86 2.28; Rh -0.04 4.70 0.03; Rh 1.23 3.94 2.31; Rh -2.75 -3.12 2.28; Ta -0.30 2.24 4.54; Ta 2.68 0.73 4.54; Ta -2.69 0.73 4.54; Rh -0.02 -3.08 -4.38; Rh 2.68 1.59 -4.38; Ta -2.14 -2.00 4.52; Rh -2.72 1.59 -4.38; Ta 0.88 -3.43 4.56; Rh 2.66 -3.07 -4.35; Rh 4.01 -0.75 -4.35; Rh -2.70 -3.07 -4.35; Rh -4.05 -0.75 -4.35; Rh 1.32 3.91 -4.36; Rh 1.33 5.45 -2.15; Rh -1.31 -5.47 2.19; Ta 2.21 3.55 4.55; Rh -0.02 0.03 -6.54; Ta -1.64 -4.74 4.52; Ta -0.78 4.98 4.52; Ta -5.15 -0.58 4.53; Ta -1.21 0.08 6.90; Rh 1.33 -2.29 -6.55; Rh 2.66 0.02 -6.54; Rh -1.37 -5.40 -4.36; Rh -1.36 -2.30 -6.55; Rh 1.31 2.35 -6.55; Rh -2.71 0.02 -6.55; Rh -1.37 2.36 -6.55; Rh -1.34 -6.98 0.01; Ta 1.20 1.49 6.89; Ta 1.73 -1.30 6.89; Ta -0.66 -2.71 6.91; Ta -1.73 2.88 6.91; Ta -3.64 -1.30 6.89; Rh -0.03 -4.63 -6.55; Rh 4.00 2.36 -6.55; Rh -0.02 4.68 -6.55; Ta 4.16 0.08 6.90; Ta 0.69 4.28 6.92; Ta -4.17 1.49 6.89; Rh 5.35 0.02 -6.54; Rh 2.67 4.69 -6.55; Ta -3.08 -4.10 6.90; Rh 1.33 0.79 -8.73; Rh -1.39 0.82 -8.72; Rh -0.01 -1.52 -8.76; Ta 0.26 -0.61 9.23; Rh -2.69 -1.54 -8.74; Rh 2.69 -1.54 -8.74; Rh -0.03 3.11 -8.74; Ta -0.26 2.18 9.26; Rh 1.30 -3.82 -8.72; Rh 3.98 0.82 -8.72; Rh 2.64 3.16 -8.72; Rh -1.37 -3.87 -8.73; Ta 2.68 0.78 9.24; Ta -2.69 0.78 9.25; Ta -2.13 -2.01 9.25; Ta 0.82 -3.40 9.25; Ta 2.16 3.58 9.25; Rh 1.33 5.46 -8.76; Ta -0.79 4.97 9.25; Ta -1.60 -4.80 9.26; Ta -5.12 -0.61 9.23; Rh -0.02 -6.19 -8.73; Rh -0.04 1.49 -10.94; Rh -1.32 -0.71 -10.99; Rh 1.42 -0.78 -11.04; Rh 2.62 1.65 -10.91; Rh -2.76 1.65 -10.91; Rh -0.10 -3.05 -11.01; Ta -1.27 0.12 11.59; Rh 4.05 -0.71 -10.99; Rh 2.67 -3.12 -11.00; Rh -3.96 -0.78 -11.04; Rh -2.71 -3.12 -11.00; Rh 1.24 3.93 -11.01; Ta 1.24 1.42 11.62; Ta 1.74 -1.32 11.62; Ta -0.62 -2.73 11.62; Ta -1.73 2.94 11.61; Ta -3.64 -1.32 11.62; Ta 4.10 0.12 11.59; Rh -1.38 -5.49 -10.94; Ta 0.72 4.25 11.62; Ta -4.13 1.42 11.62; Ta -3.08 -4.05 11.61"}, "run_times": ["relaxations with the learned potential PET-MAD, which propose the guest's sites, 3 runs (108 to 124 atoms): 71 to 241 s each on 16 vCPUs (AMD EPYC, Intel Xeon).", "r²SCAN relaxation, 13 runs (108 to 124 atoms): 100 to 1,154 s each on 8 vCPUs (AMD EPYC, Intel Xeon).", "r²SCAN single point, with a search for lower electronic states, in the DFT code, 2 runs (108 to 124 atoms): 33 to 113 s each on one H200.", "r²SCAN single point, with a search for lower electronic states, in the DFT code, 9 runs (108 to 124 atoms): 361 to 1,588 s each on 16 vCPUs (AMD EPYC, AMD EPYC 9755, Intel Xeon 6975P-C).", "PBEsol stresses of the perfect crystal, for its lattice, in the DFT code (1 atoms): 6 s on 16 vCPUs (AMD EPYC).", "PBEsol single point, with a search for lower electronic states, in the DFT code, 2 runs (108 atoms): 144 to 250 s each on 8 vCPUs (AMD EPYC).", "RPBE stresses of the perfect crystal, for its lattice, in the DFT code (1 atoms): 5 s on 16 vCPUs (AMD EPYC).", "RPBE single point, with a search for lower electronic states, in the DFT code, 2 runs (108 atoms): 247 to 373 s each on 8 vCPUs (AMD EPYC).", "PBEsol single point, with a search for lower electronic states, in the DFT code, 4 runs (124 to 125 atoms): 38 to 51 s each on one H100.", "PBEsol single point, with a search for lower electronic states, in the DFT code (124 atoms): 470 s on 16 vCPUs (AMD EPYC).", "RPBE single point, with a search for lower electronic states, in the DFT code, 4 runs (124 to 125 atoms): 38 to 50 s each on one H100.", "RPBE single point, with a search for lower electronic states, in the DFT code (124 atoms): 485 s on 16 vCPUs (Intel Xeon).", "r²SCAN relaxation, in which at least one calculation stopped for want of memory, 4 runs: 366 to 723 s each on 8 vCPUs (AMD EPYC, Intel Xeon 6975P-C).", "r²SCAN relaxation (124 atoms): 17 s on one H200.", "r²SCAN relaxation, 2 runs (124 to 125 atoms): 21 to 28 s each on one H100.", "r²SCAN relaxation (124 atoms): 381 s on 16 vCPUs (AMD EPYC).", "r²SCAN single point, with a search for lower electronic states, in the DFT code, 2 runs (124 to 125 atoms): 111 to 123 s each on one H100."]}